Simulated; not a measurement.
{"formula": "RhSeF", "space_group": "P3m1", "property": "band gap", "method": {"name": "HSE06, without phonons or spin–orbit coupling, but for the values that name the coupling", "program": "dft"}, "structure": {"cell": {"a": 3.394, "c": 4.834}, "sites": [["Rh", "1a", 0, 0, 0], ["Se", "1b", "1/3", "2/3", 0.2677], ["F", "1c", "2/3", "1/3", 0.7602]], "relaxed_in": "r²SCAN+rVV10", "starting_structure": "a calculated one from the Open Quantum Materials Database"}, "values": {"band_gap_eV": 1.74, "gap_type": "indirect", "valence_top_at": "Γ", "conduction_bottom_at": "K", "least_direct_gap_eV": 2.78, "least_direct_gap_at": "K", "band_gap_with_spin_orbit_eV": 1.7}, "ground_state": {"method": "r²SCAN+rVV10", "program": "dft", "energy_above_hull_meV_per_atom": 0, "band_gap_eV": 1.0, "magnetic_order": "none"}, "notes_on_the_results": {"notes": ["The gap with spin–orbit coupling is HSE06's, less the 0.04 eV that the coupling takes from the gap in r²SCAN on this structure."], "on_the_method": {"known_error": "In our tests on 13 compounds of Ru, Rh or Os without moments, to which it gave under 2.3 eV, HSE06's gap was always wider than the measured one, by 0.35 eV on average."}}, "run_times": {"this_property": ["HSE06 single point with band energies (3 atoms, 384 k-points, bands at 3 k-points): 13 s on 16 vCPUs (AMD EPYC).", "r²SCAN single point, 2 runs (3 atoms): 4 s (240 k-points) and 7 s (972 k-points) on 4 vCPUs (AMD EPYC).", "r²SCAN single point with band energies, 2 runs (3 atoms, 240 k-points): 6 s (bands at 6 k-points) and 7 s (bands at 132 k-points) on 4 vCPUs (AMD EPYC).", "r²SCAN+SOC single point with band energies (3 atoms, 240 k-points, with a search for the band edges over many further k-points): 14 s on 4 vCPUs (AMD EPYC).", "Together these used 6.0 vCPU-minutes.", "Of these, the runs added for a study of the band edges with spin–orbit coupling (methods run: r²SCAN, r²SCAN+SOC) used 2.5 vCPU-minutes.", "A calculation may also rest on runs that weren't added for it."]}}